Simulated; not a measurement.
{"formula": "KSCN", "space_group": "Pbcm", "property": "Seebeck coefficient against doping and temperature", "of": {"carriers": "electrons"}, "method": {"name": "Boltzmann equation at a constant relaxation time, on HSE06's bands with spin–orbit coupling, as our own script fitted them to its levels and r²SCAN's", "program": "The DFT code and BoltzTraP2 26.3.1", "known_error": "In our only tests with gaps over 1 eV in r²SCAN, on three oxides and TiCoSb, whose gaps reach 2.2 eV, it fell short of all 14 measured coefficients, typically by a third."}, "notes": ["BoltzTraP2 interpolated the bands from 160 k-points that symmetry leaves distinct, and misses further points near the edges by about 2 meV.", "Each mass is that of one parabolic band with as many electrons and the same conductivity or Seebeck coefficient.", "The values without an axis are for grains of all orientations side by side.", "While one sign of carrier conducts, the coefficient depends on how the relaxation time changes with energy, and not on its length. The second set of values has scattering in proportion to the density of states, which in doped crystals missed measurements by more, nearly always falling short, and sometimes had the wrong sign.", "Doping only moves the Fermi level in the static crystal's bands, which is crude at 10²¹ per cm³. Phonon drag and polarons are left out, and whether the crystal can be so doped or so heated isn't calculated.", "The remaining notes are on the crystal's structure and ground state.", "The gap in r²SCAN is typically 20 to 30% too narrow, by our tests."], "structure": {"cell": {"a": 6.696, "b": 6.665, "c": 7.517}, "sites": [["K", "4c", 0.1967, 0.25, 0], ["C", "4d", 0.2313, 0.7102, 0.25], ["N", "4d", 0.1104, 0.5813, 0.25], ["S", "4d", 0.3975, 0.8887, 0.25]], "relaxed_in": "r²SCAN", "starting_structure": "a calculated one from the Materials Project"}, "values": {"net_doping_per_cm3": [1e+18, 1e+19, 1e+20, 1e+21], "seebeck_coefficient_microvolt_per_K": {"300 K": [-545, -349, -169, -61], "600 K": [-654, -456, -265, -106], "900 K": [-711, -513, -317, -137]}, "seebeck_coefficient_with_scattering_by_density_of_states_microvolt_per_K": {"300 K": [-483, -288, -110, -32], "600 K": [-578, -381, -191, -55], "900 K": [-637, -440, -246, -79]}, "seebeck_coefficient_by_axis_microvolt_per_K": {"a": {"300 K": [-546, -350, -171, -65], "600 K": [-658, -460, -269, -108], "900 K": [-714, -516, -321, -139]}, "b": {"300 K": [-546, -350, -168, -58], "600 K": [-651, -454, -262, -102], "900 K": [-706, -508, -313, -132]}, "c": {"300 K": [-541, -345, -166, -62], "600 K": [-652, -454, -264, -110], "900 K": [-715, -517, -322, -146]}}, "conductivity_over_relaxation_time_1e18_per_ohm_m_s": {"300 K": [0.032, 0.32, 3.2, 28], "600 K": [0.03, 0.3, 2.9, 26], "900 K": [0.026, 0.26, 2.6, 23]}, "conductivity_over_relaxation_time_by_axis_1e18_per_ohm_m_s": {"a": {"300 K": [0.035, 0.35, 3.4, 32], "600 K": [0.033, 0.33, 3.3, 30], "900 K": [0.03, 0.3, 2.9, 26]}, "b": {"300 K": [0.043, 0.43, 4.3, 36], "600 K": [0.04, 0.39, 3.9, 33], "900 K": [0.034, 0.34, 3.4, 29]}, "c": {"300 K": [0.019, 0.19, 1.8, 15], "600 K": [0.017, 0.17, 1.7, 15], "900 K": [0.015, 0.15, 1.5, 13]}}, "fermi_level_above_the_conduction_band_bottom_eV": {"300 K": [-0.1, -0.04, 0.04, 0.2], "600 K": [-0.26, -0.14, -0.01, 0.18], "900 K": [-0.44, -0.27, -0.08, 0.15]}, "conductivity_mass_in_electron_masses": {"300 K": [0.87, 0.87, 0.89, 1.0], "600 K": [0.94, 0.94, 0.96, 1.1], "900 K": [1.1, 1.1, 1.1, 1.2]}, "seebeck_mass_in_electron_masses": {"300 K": [1.5, 1.5, 1.6, 2.1], "600 K": [1.7, 1.7, 1.8, 1.9], "900 K": [1.8, 1.8, 1.8, 1.8]}, "highest_power_factor_over_relaxation_time_1e10_W_per_m_K2_s": {"300 K": 11, "600 K": 31, "900 K": 44}, "doping_at_that_power_factor_per_cm3": {"300 K": 6e+20, "600 K": 6e+20, "900 K": 7e+20}, "seebeck_coefficient_at_that_power_factor_microvolt_per_K": {"300 K": -83, "600 K": -137, "900 K": -165}, "with_a_coefficient_of_at_least_100_microvolt_per_K": {"highest_power_factor_over_relaxation_time_1e10_W_per_m_K2_s": {"300 K": 11}, "doping_at_that_power_factor_per_cm3": {"300 K": 4e+20}, "seebeck_coefficient_at_that_power_factor_microvolt_per_K": {"300 K": -101}}, "gap_of_these_bands_eV": 5.25}, "ground_state": {"method": "r²SCAN", "program": "dft", "energy_above_hull_meV_per_atom": 34, "magnetic_order": "none"}, "notes_on_the_results": {"notes": ["The bands are r²SCAN's, corrected by a fit to HSE06's own levels at 50 k-points. Near the edges the fit misses a point that is left out of it by about 7 meV, on average.", "The bands have a gap of 5.25 eV, against a gap of 4.51 eV in r²SCAN with spin–orbit coupling.", "Within 0.3 eV of their bottom, the conduction bands have minima at the zone-boundary point k = (0.5, 0.5, 0) (one valley, shared by 2 bands) and at Γ (one valley, 0.10 eV higher). Here k is in the reciprocal axes of the conventional cell. Valleys with a barrier of under 15 meV between them count as one.", "The highest power factor is sought among the dopings of 10¹⁷ to 10²¹ per cm³ that give the coefficient the carriers' own sign, and leave the Fermi level within 0.5 eV of the gap. At 300 K its coefficient is under 100 μV/K in size, so the carriers' own conduction of heat would leave a poor thermoelectric."]}, "run_times": {"this_property": ["r²SCAN+SOC single point with band energies, 6 runs (16 atoms, 36 k-points): from 9 s (bands at 30 k-points) to 61 s (bands at 117 k-points) on 16 vCPUs, summing to 2.6 min.", "Gaussian-process model of a hybrid's correction to the bands, 4 runs: 1 to 2 s each on 4 vCPUs (AMD EPYC), summing to 7 s.", "HSE06+SOC single point with band energies, 3 runs (16 atoms, 3×3×3 k-mesh, light settings): from 65 s (bands at 12 k-points) to 3.8 min (bands at 18 k-points) on 16 vCPUs, summing to 7.5 min.", "BoltzTraP2, band interpolation and Boltzmann transport (16 atoms, 16 bands, 160 irreducible k-points): 6 s on 4 vCPUs (AMD EPYC).", "BoltzTraP2, band interpolation and search for valleys (16 atoms, 16 bands, 160 irreducible k-points): 2 s on 4 vCPUs (AMD EPYC).", "Together these used 2.7 vCPU-hours."]}}